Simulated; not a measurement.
{"formula": "K2NaHgCl5", "space_group": "Cmc2_1", "property": "relaxed structure and formation energy", "method": {"name": "r²SCAN+rVV10", "program": "dft"}, "notes": ["A learned potential took the relaxation's first steps, and DFT finished it. No distortion of lower symmetry was looked for, except any that an order of spins or orbitals brings, so the crystal may be unstable against one.", "The values with spin–orbit coupling rest on a further run, with no atom moved. All the others leave it out.", "The hull is built from a list of measured and predicted phases of these elements, in the same method. Most of those were relaxed by a learned potential and then loosely by DFT, which in a few left the potential's cell as it was.", "A label such as K1 counts that element's sites, in the structure's order.", "The formation energy is relative to bcc K, bcc Na, solid Hg and Cl₂ molecules.", "Our list of phases has no other structure of this formula, so none was compared.", "The gap of a halide in r²SCAN+rVV10 is typically 25 to 35% too narrow, by our tests."], "structure": {"cell": {"a": 4.172, "b": 17.206, "c": 13.415}, "sites": [["K", "4a", 0, 0.0961, 0], ["K", "4a", 0, 0.1374, 0.3802], ["Na", "4a", 0, 0.4618, 0.223], ["Hg", "4a", 0, 0.219, 0.6556], ["Cl", "4a", 0, 0.0714, 0.6146], ["Cl", "4a", 0, 0.2711, 0.0174], ["Cl", "4a", 0, 0.3056, 0.2882], ["Cl", "4a", 0, 0.3671, 0.6804], ["Cl", "4a", 0, 0.4928, 0.905]], "relaxed_in": "r²SCAN+rVV10", "before_relaxation": {"source": "a calculated one from the Alexandria database", "space_group": "Cmc2_1", "cell": {"a": 4.276, "b": 17.298, "c": 14.445}, "sites": [["K", "4a", 0, 0.0867, 0], ["K", "4a", 0, 0.1381, 0.3788], ["Na", "4a", 0, 0.4516, 0.2197], ["Hg", "4a", 0, 0.2273, 0.6397], ["Cl", "4a", 0, 0.0772, 0.6114], ["Cl", "4a", 0, 0.2651, 0.0063], ["Cl", "4a", 0, 0.2938, 0.263], ["Cl", "4a", 0, 0.3749, 0.6632], ["Cl", "4a", 0, 0.4951, 0.8898]]}}, "values": {"formation_energy_eV_per_atom": -1.754, "energy_above_hull_meV_per_atom": 43, "cohesive_energy_eV_per_atom": 2.9, "band_gap_eV": 2.85, "gap_is_direct": false, "least_direct_gap_eV": 2.99, "density_g_per_cm3": 3.3, "volume_Å3_per_atom": 26.75, "magnetic_order": "none", "formation_energy_with_spin_orbit_eV_per_atom": -1.75, "band_gap_with_spin_orbit_eV": 2.82, "least_direct_gap_with_spin_orbit_eV": 2.96, "dimensions_of_bonding": 3, "is_polar": true, "nearest_neighbours_Å": {"Na–Cl": 2.56, "Hg–Cl": 2.57, "K–Cl": 3.02}, "neighbours": {"K1": "8 Cl (6 at 3.02 to 3.27 and 2 at 3.91 Å)", "K2": "8 Cl at 3.08 to 3.40 Å", "Na": "5 Cl at 2.56 to 3.00 Å [distorted NaCl₅ trigonal bipyramid]", "Hg": "6 Cl at 2.57 to 2.80 Å [HgCl₆ octahedron, angles 83 to 98°]", "Cl1": "1 Hg at 2.60 Å, 2 Na at 2.61 Å and 2 K at 3.27 and 3.34 Å", "Cl2": "2 Hg at 2.80 Å and 3 K (1 at 3.02 and 2 at 3.20 Å)", "Cl3": "2 Hg at 2.77 Å, 1 Na at 2.83 Å and 3 K (1 at 3.15 and 2 at 3.91 Å)", "Cl4": "1 Hg at 2.57 Å, 1 Na at 3.00 Å and 4 K (2 at 3.26 and 2 at 3.40 Å)", "Cl5": "1 Na at 2.56 Å and 4 K (2 at 3.02 and 2 at 3.08 Å)"}, "shortest_distances_of_other_pairs_Å": {"Na–Hg": 3.85, "K–Hg": 3.95}, "lowest_mixture_of_other_formulas": [{"formula": "K4HgCl6", "space_group": "R-3c", "share_of_atoms": 0.407, "formation_energy_eV_per_atom": -1.914, "structure_is_by_analogy": true}, {"formula": "KHgCl3", "space_group": "Pnma", "share_of_atoms": 0.37, "formation_energy_eV_per_atom": -1.458, "structure_is_by_analogy": true}, {"formula": "NaCl", "space_group": "Fm-3m", "share_of_atoms": 0.222, "formation_energy_eV_per_atom": -2.147, "structure_is_from": "the Materials Project"}], "energy_above_that_mixture_meV_per_atom": 43}, "notes_on_the_results": {"notes": ["Through its 5 Cl, Na shares edges with 2 Hg, and corners with 2 Na (Na–Cl–Na 106°) and 1 Hg. Through its 6 Cl, Hg shares edges with 2 Na and 2 Hg, and a corner with 1 Na. That count leaves out K.", "No moments survive from a start with parallel spins.", "The band gap is indirect, from the zone-boundary point k = (0, 1, 0) to Γ. The least direct gap lies at Γ. Here k is in the reciprocal axes of the conventional cell."], "on_the_method": {"known_error": "On compounds with a large volume per atom in our tests, it missed measured formation enthalpies by 0.06 eV per atom and volumes by 1.7% on average. Its competing phases and elements may have used any of our builds. Put on one zero, their energies agreed within 0.13 meV per atom in nine of ten, but about one magnetic run in fifty ended in another state."}}, "run_times": {"relaxation_and_ground_state": ["The learned potential PET-MAD, first guess at the structure, which DFT may not use (18 atoms): 15 s on 4 vCPUs (AMD EPYC).", "r²SCAN+rVV10 single point, 2 runs (18 atoms, 20 k-points): 25 s and 42 s (spin-polarised) on 4 vCPUs (Intel Xeon).", "r²SCAN+rVV10 single point (18 atoms, 96 k-points): 19 s on 16 vCPUs (Intel Xeon).", "r²SCAN+rVV10 relaxation (18 atoms, 20 k-points, 7 steps): 8 s on 16 vCPUs (AMD EPYC).", "r²SCAN+rVV10 single point with band energies (18 atoms, 24 k-points, bands at 54 k-points): 10 s on 16 vCPUs (AMD EPYC).", "r²SCAN+rVV10 single point with band energies (18 atoms, 24 k-points, bands at 10 k-points): 51 s on 4 vCPUs (Intel Xeon).", "r²SCAN+rVV10+SOC single point with band energies (18 atoms, 20 k-points, bands at 11 k-points): 38 s on 16 vCPUs (Intel Xeon).", "Together these used 29 vCPU-minutes."]}}